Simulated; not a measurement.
{"material": "NbNi₃ on InGaP₂(001)", "family": "metallic compounds on III–V and II–VI semiconductors", "design": {"semiconductor": "InGaP2", "face": "(001)", "contact": "NbNi3"}, "name": "NbNi₃ on InGaP₂(001)", "semiconductor": "InGaP2", "semiconductor_face": "(001)", "contact": "NbNi3", "contact_structure": "relaxed from COD 1522733", "contact_space_group": "Pmmn", "spin": "none, so any magnetic order is left out", "terminating_element": null, "segregated_element": null, "method": "Periodic cells of alternating semiconductor and contact, each with two interfaces and its own orientation of the contact, which takes the strain. The learned potential PET-MAD chose each cell's endings and arrangement. Our DFT code then relaxed all but the semiconductor's middle in r²SCAN (PAW, 480 eV). A barrier joins r²SCAN's Fermi level to the bulk's HSE06 band edges through the electrostatic potential in that middle, with spin–orbit coupling in the valence edge. It and the interface energy are means of the cell's two interfaces. The interface energy is against the bulk semiconductor and the strained contact, whose strain energy is the learned potential's, at the chemical potentials given, which are in the middle of any range that is left free, and against the pure element for any added atoms. That with no reservoir has each cell at the potentials that favour it least, of those that the two crystals allow with the difference between the two mixed elements held as given. A relaxation has settled once its forces are under 0.12 eV/Å and the next step promises under 0.03 eV, or once they are under 0.35 eV/Å and two steps have gained under 0.03 eV.", "check_against_measurements": {"summary": "This method failed its comparison with measurements on such contacts. Against 47 published barriers of cleanly laid contacts on III–V crystals, nearly all pure metals and two on an antimony-covered face, it was 0.30 eV off (root mean square), and 0.19 eV too low on average. The difference between two contacts on one crystal was 0.22 eV off, which is worse than the 0.17 eV of predicting none, though the difference between two semiconductors under one metal did beat that. These compounds, the ordered alloys and interface energies are unchecked. So these values are this method's, and aren't known to be a real contact's.", "properties": {}}, "notes": ["every interface is clean and at 0 K; the search lets the outer 3 to 4 Å of each crystal mix, which for a reactive metal can take up most or all of the contact, as that may be only 11 Å thick", "the search is short and can miss the lowest arrangement, and the barriers have no image lowering or band bending", "the k-mesh is shifted to leave out the zone's centre, so states at a band's very edge aren't sampled; a negative barrier means that the Fermi level lies in the band, and its size is rough", "VASP supplied the band edges' small steps from the k-mesh to the true extrema, and the spin–orbit shift", "the two mixed elements' chemical potentials differ as the energies of formation of InP and GaP do, or as nearly as the contact allows", "InGaP₂ is an ordered crystal, which stands for the alloy with equal parts"], "caution": "Some of these results are doubtful; see the notes after them.", "electron_barrier_eV": 0.98, "hole_barrier_eV": 0.76, "hse06_band_gap_eV": 1.73, "interface_energy_J_per_m2": 0.32, "interface_energy_with_no_reservoir_J_per_m2": 0.59, "values_are": "means over the cells", "cells_without_a_result": 0, "barrier_standard_error_eV": 0.14, "barrier_standard_error_is": "from the 0.14 eV by which such a contact's cells usually scatter", "chemical_potentials_against_the_elements_eV": {"In": -0.35, "Ga": -0.64, "P": -0.35, "Nb": -0.56, "Ni": -0.19}, "cells": [{"contact_face": "(010)", "contact_strains_percent": [6.2, -0.8], "area_angstrom2": 80.1, "formula": "Ga19In20Nb24Ni71P46", "electron_barrier_eV": 0.98, "hole_barrier_eV": 0.76, "interface_energy_J_per_m2": 0.32, "k_mesh": [4, 4, 1], "largest_force_eV_per_angstrom": 0.069, "relaxation_settled": true, "thickest_mixed_layer_angstrom": 1.8, "contact_atoms": 95, "contact_atoms_over_3.6_angstrom_from_the_semiconductors": 51, "structure_from_the_learned_potential": {"lattice_angstrom": [[4.002, 8.004, 0.0], [-8.004, 4.002, 0.0], [2.247, -3.179, 38.289]], "species": ["Nb", "Nb", "Nb", "Ni", "Nb", "Ni", "Ni", "Ni", "Ni", "Ni", "Ni", "Ni", "Ni", "Ni", "Ni", "Ni", "P", "Nb", "Nb", "Nb", "Ni", "Ni", "Nb", "Ni", "P", "P", "Ni", "P", "P", "P", "Ni", "In", "In", "In", "In", "In", "P", "P", "P", "P", "P", "Ga", "Ga", "Ga", "Ga", "Ga", "P", "P", "P", "P", "P", "In", "In", "In", "In", "In", "P", "P", "P", "P", "P", "Ga", "Ga", "Ga", "Ga", "Ga", "P", "P", "P", "P", "P", "In", "In", "In", "In", "In", "P", "P", "P", "P", "P", "Ga", "Ga", "Ga", "Ga", "Ga", "P", "P", "P", "P", "P", "In", "In", "In", "In", "In", "P", "P", "P", "P", "P", "Ga", "Ga", "Ga", "Ga", "Ni", "Ni", "Ni", "P", "Ni", "Ni", "Ni", "P", "P", "P", "P", "Ni", "Ni", "Ni", "Ni", "Nb", "Nb", "Nb", "Nb", "Ni", "Ni", "Ni", "Ni", "Ni", "Ni", "Ni", "Ni", "Ni", "Ni", "Ni", "Ni", "Nb", "Nb", "Nb", "Nb", "Ni", "Ni", "Ni", "Ni", "Ni", "Ni", "Ni", "Ni", "Ni", "Ni", "Ni", "Ni", "Nb", "Nb", "Nb", "Nb", "Ni", "Ni", "Ni", "Ni", "Ni", "Ni", "Ni", "Ni", "Ni", "Ni", "Ni", "Ni", "Nb", "Nb", "Nb", "Nb", "Ni", "Ni", "Ni", "Ni", "Ni", "Ni", "Ni", "Ni"], "cartesian_positions_angstrom": [[-3.646, 4.367, -15.455], [0.314, 2.334, -15.284], [-1.718, 8.444, -15.278], [-1.427, 5.861, -15.304], [2.305, 6.339, -15.266], [-3.237, 1.722, -15.263], [-3.323, 11.6, -15.224], [-5.523, 7.689, -15.214], [-1.217, 10.762, -14.165], [0.524, 4.964, -14.147], [2.65, 8.568, -14.09], [0.271, 7.583, -14.059], [-3.621, 6.648, -14.103], [-5.782, 5.262, -14.018], [-3.81, 9.186, -13.999], [-1.568, 3.487, -14.006], [-3.443, 4.351, -13.02], [-1.484, 6.108, -12.803], [-3.334, 11.251, -12.769], [-3.04, 1.799, -12.676], [0.023, 1.957, -12.65], [1.922, 6.508, -12.566], [-5.8, 7.783, -12.554], [-1.609, 9.073, -12.432], [-0.274, 4.057, -12.216], [-3.38, 7.929, -12.164], [-4.986, 3.451, -11.803], [-6.079, 5.318, -11.817], [0.047, 7.676, -11.751], [2.776, 8.354, -11.686], [-3.936, 5.898, -11.57], [2.019, 5.634, -10.076], [-1.995, 10.072, -9.94], [-2.062, 2.373, -9.921], [-1.945, 5.696, -9.896], [-5.983, 6.702, -9.617], [-4.028, 9.987, -8.417], [-3.948, 6.001, -8.28], [0.064, 5.971, -8.373], [-0.057, 2.062, -8.33], [-0.026, 9.974, -8.312], [-4.05, 3.97, -6.997], [-3.941, 8.034, -7.007], [-0.017, -0.007, -7.088], [-0.009, 4.029, -6.98], [0.018, 7.976, -7.041], [-6.049, 4.001, -5.722], [2.026, 4.006, -5.716], [2.013, 7.995, -5.731], [-2.023, 4.006, -5.706], [-1.961, 8.004, -5.704], [-2.001, 10.005, -4.164], [-6.003, 6.003, -4.164], [2.001, 6.003, -4.164], [-2.001, 2.001, -4.164], [-2.001, 6.003, -4.164], [0.0, 10.005, -2.616], [-4.002, 6.003, -2.616], [-4.002, 10.005, -2.616], [0.0, 2.001, -2.616], [0.0, 6.003, -2.616], [-4.002, 4.002, -1.308], [-4.002, 8.004, -1.308], [0.0, 0.0, -1.308], [0.0, 4.002, -1.308], [0.0, 8.004, -1.308], [-6.003, 4.002, 0.0], [2.001, 4.002, 0.0], [2.001, 8.004, 0.0], [-2.001, 4.002, 0.0], [-2.001, 8.004, 0.0], [-2.001, 10.005, 1.549], [-6.003, 6.003, 1.549], [2.001, 6.003, 1.549], [-2.001, 2.001, 1.549], [-2.001, 6.003, 1.549], [0.0, 10.005, 3.098], [-4.002, 6.003, 3.098], [-4.002, 10.005, 3.098], [0.0, 2.001, 3.098], [0.0, 6.003, 3.098], [-4.002, 4.002, 4.406], [-4.002, 8.004, 4.406], [0.0, 0.0, 4.406], [0.0, 4.002, 4.406], [0.0, 8.004, 4.406], [-5.98, 3.936, 5.715], [1.997, 4.042, 5.665], [1.967, 8.127, 5.735], [-2.015, 3.96, 5.721], [-1.976, 7.948, 5.729], [-6.045, 6.02, 7.139], [1.864, 6.082, 7.165], [-1.763, 9.924, 7.311], [-2.038, 5.933, 7.302], [-2.175, 2.074, 7.448], [-3.99, 9.938, 8.479], [0.004, 2.088, 8.734], [-4.109, 5.627, 8.803], [-0.027, 5.989, 8.847], [-4.066, 2.175, 9.337], [-7.271, 4.002, 9.571], [-4.462, 7.824, 9.671], [0.469, 3.971, 10.165], [0.084, 7.948, 10.333], [-4.911, 4.064, 10.393], [-4.355, 9.903, 10.656], [-3.441, 6.065, 10.887], [2.327, 7.538, 11.173], [-3.33, 2.362, 11.63], [-5.682, 7.849, 11.706], [-7.329, 3.974, 11.883], [-1.468, 6.554, 11.875], [-5.416, 5.623, 11.937], [-1.343, 3.292, 11.988], [-2.813, 9.708, 12.135], [-0.934, 8.591, 12.723], [-3.0, 4.654, 12.853], [0.686, 2.377, 12.887], [2.742, 6.211, 12.899], [0.4, 5.108, 12.904], [-3.54, 7.458, 13.027], [-1.507, 0.978, 13.109], [-5.202, 3.287, 13.093], [-5.152, 5.648, 14.187], [-1.509, 6.319, 14.204], [-1.215, 3.526, 14.235], [0.774, 7.458, 14.249], [-3.443, 2.104, 14.259], [-5.598, 8.167, 14.265], [-3.155, 9.679, 14.322], [-7.431, 4.224, 14.33], [-1.514, 1.19, 15.538], [-5.48, 3.26, 15.52], [0.386, 5.212, 15.432], [-3.54, 7.285, 15.48], [-1.192, 8.596, 15.483], [2.753, 6.541, 15.491], [-3.199, 4.611, 15.476], [0.758, 2.56, 15.496], [-3.451, 2.212, 16.736], [-7.457, 4.18, 16.76], [-1.487, 6.228, 16.711], [-5.501, 8.2, 16.733], [0.796, 7.538, 16.753], [-3.179, 9.576, 16.775], [-1.208, 3.563, 16.738], [-5.186, 5.584, 16.726], [-1.123, 8.536, 17.991], [2.874, 6.518, 17.997], [-3.133, 4.551, 17.986], [0.868, 2.527, 17.988], [-1.436, 1.173, 17.994], [-5.43, 3.191, 18.012], [0.54, 5.184, 17.98], [-3.452, 7.203, 18.004], [0.814, 7.55, 19.224], [-3.18, 9.561, 19.25], [-1.203, 3.583, 19.229], [-5.201, 5.573, 19.228], [-3.474, 2.208, 19.252], [-7.457, 4.201, 19.259], [-1.48, 6.207, 19.25], [-5.481, 8.215, 19.254], [-1.532, 1.246, 20.43], [-5.524, 3.217, 20.51], [0.467, 5.251, 20.507], [-3.547, 7.237, 20.507], [-1.209, 8.559, 20.498], [2.81, 6.572, 20.501], [-3.253, 4.586, 20.508], [0.765, 2.61, 20.478], [-3.483, 2.195, 21.749], [-7.422, 4.212, 21.736], [-1.498, 6.188, 21.747], [-5.475, 8.242, 21.757], [0.84, 7.557, 21.716], [-3.146, 9.528, 21.762], [-1.238, 3.616, 21.745], [-5.239, 5.583, 21.737]]}, "structure_relaxed_in_r2scan": {"lattice_angstrom": [[4.002, 8.004, 0.0], [-8.004, 4.002, 0.0], [2.245, -3.244, 38.272]], "species": ["Nb", "Nb", "Nb", "Ni", "Nb", "Ni", "Ni", "Ni", "Ni", "Ni", "Ni", "Ni", "Ni", "Ni", "Ni", "Ni", "P", "Nb", "Nb", "Nb", "Ni", "Ni", "Nb", "Ni", "P", "P", "Ni", "P", "P", "P", "Ni", "In", "In", "In", "In", "In", "P", "P", "P", "P", "P", "Ga", "Ga", "Ga", "Ga", "Ga", "P", "P", "P", "P", "P", "In", "In", "In", "In", "In", "P", "P", "P", "P", "P", "Ga", "Ga", "Ga", "Ga", "Ga", "P", "P", "P", "P", "P", "In", "In", "In", "In", "In", "P", "P", "P", "P", "P", "Ga", "Ga", "Ga", "Ga", "Ga", "P", "P", "P", "P", "P", "In", "In", "In", "In", "In", "P", "P", "P", "P", "P", "Ga", "Ga", "Ga", "Ga", "Ni", "Ni", "Ni", "P", "Ni", "Ni", "Ni", "P", "P", "P", "P", "Ni", "Ni", "Ni", "Ni", "Nb", "Nb", "Nb", "Nb", "Ni", "Ni", "Ni", "Ni", "Ni", "Ni", "Ni", "Ni", "Ni", "Ni", "Ni", "Ni", "Nb", "Nb", "Nb", "Nb", "Ni", "Ni", "Ni", "Ni", "Ni", "Ni", "Ni", "Ni", "Ni", "Ni", "Ni", "Ni", "Nb", "Nb", "Nb", "Nb", "Ni", "Ni", "Ni", "Ni", "Ni", "Ni", "Ni", "Ni", "Ni", "Ni", "Ni", "Ni", "Nb", "Nb", "Nb", "Nb", "Ni", "Ni", "Ni", "Ni", "Ni", "Ni", "Ni", "Ni"], "cartesian_positions_angstrom": [[-3.61, 4.405, -15.498], [0.34, 2.353, -15.278], [-1.679, 8.486, -15.277], [-1.386, 5.87, -15.321], [2.33, 6.352, -15.277], [-3.185, 1.733, -15.251], [-3.275, 11.662, -15.247], [-5.498, 7.718, -15.242], [-1.164, 10.772, -14.145], [0.522, 4.958, -14.165], [2.693, 8.58, -14.072], [0.285, 7.604, -14.019], [-3.602, 6.677, -14.131], [-5.75, 5.288, -14.011], [-3.81, 9.182, -14.008], [-1.591, 3.48, -13.999], [-3.471, 4.328, -13.072], [-1.512, 6.116, -12.824], [-3.272, 11.257, -12.821], [-3.016, 1.776, -12.684], [0.06, 1.975, -12.608], [1.951, 6.496, -12.584], [-5.786, 7.774, -12.514], [-1.556, 9.022, -12.405], [-0.25, 4.093, -12.261], [-3.382, 7.965, -12.18], [-4.946, 3.422, -11.774], [-6.048, 5.305, -11.817], [0.075, 7.6, -11.702], [2.817, 8.34, -11.721], [-3.922, 5.886, -11.646], [1.982, 5.628, -10.088], [-2.02, 10.038, -9.958], [-2.081, 2.374, -9.936], [-1.956, 5.725, -9.921], [-5.973, 6.693, -9.592], [-4.046, 9.981, -8.425], [-3.94, 5.992, -8.263], [0.045, 5.958, -8.373], [-0.072, 2.047, -8.344], [-0.041, 9.969, -8.311], [-4.059, 3.96, -6.991], [-3.947, 8.03, -7.004], [-0.025, -0.015, -7.093], [-0.027, 4.012, -6.987], [0.008, 7.969, -7.042], [-6.059, 4.0, -5.722], [2.013, 4.002, -5.719], [2.005, 7.996, -5.735], [-2.034, 4.002, -5.701], [-1.969, 8.004, -5.701], [-2.001, 10.005, -4.164], [-6.003, 6.003, -4.164], [2.001, 6.003, -4.164], [-2.001, 2.001, -4.164], [-2.001, 6.003, -4.164], [0.0, 10.005, -2.616], [-4.002, 6.003, -2.616], [-4.002, 10.005, -2.616], [0.0, 2.001, -2.616], [0.0, 6.003, -2.616], [-4.002, 4.002, -1.308], [-4.002, 8.004, -1.308], [0.0, 0.0, -1.308], [0.0, 4.002, -1.308], [0.0, 8.004, -1.308], [-6.003, 4.002, 0.0], [2.001, 4.002, 0.0], [2.001, 8.004, 0.0], [-2.001, 4.002, 0.0], [-2.001, 8.004, 0.0], [-2.001, 10.005, 1.549], [-6.003, 6.003, 1.549], [2.001, 6.003, 1.549], [-2.001, 2.001, 1.549], [-2.001, 6.003, 1.549], [0.0, 10.005, 3.098], [-4.002, 6.003, 3.098], [-4.002, 10.005, 3.098], [0.0, 2.001, 3.098], [0.0, 6.003, 3.098], [-4.002, 4.002, 4.406], [-4.002, 8.004, 4.406], [0.0, 0.0, 4.406], [0.0, 4.002, 4.406], [0.0, 8.004, 4.406], [-5.988, 3.974, 5.72], [1.995, 4.072, 5.669], [1.962, 8.146, 5.735], [-2.014, 3.975, 5.711], [-1.994, 7.991, 5.746], [-6.012, 6.058, 7.15], [1.812, 6.112, 7.169], [-1.85, 9.982, 7.336], [-2.062, 5.948, 7.276], [-2.201, 2.097, 7.443], [-4.077, 10.096, 8.562], [0.001, 2.186, 8.71], [-4.095, 5.692, 8.792], [-0.081, 6.047, 8.855], [-4.1, 2.221, 9.287], [-7.364, 4.189, 9.716], [-4.449, 8.04, 9.667], [0.452, 4.042, 10.143], [-0.168, 8.013, 10.313], [-4.816, 4.109, 10.374], [-4.521, 10.302, 10.736], [-3.567, 6.26, 10.846], [1.602, 7.092, 11.728], [-3.294, 2.304, 11.58], [-5.665, 7.871, 11.666], [-7.084, 4.081, 11.963], [-1.61, 6.46, 11.886], [-5.339, 5.608, 11.969], [-1.316, 3.241, 11.958], [-2.924, 9.763, 12.163], [-1.04, 8.518, 12.709], [-2.984, 4.648, 12.788], [0.796, 2.4, 12.93], [3.016, 6.14, 13.073], [0.39, 5.075, 12.842], [-3.567, 7.458, 13.103], [-1.346, 0.934, 13.004], [-5.095, 3.174, 13.104], [-5.131, 5.566, 14.198], [-1.501, 6.282, 14.19], [-1.218, 3.45, 14.202], [0.873, 7.39, 14.093], [-3.364, 1.996, 14.25], [-5.648, 8.08, 14.292], [-3.023, 9.639, 14.387], [-7.382, 4.156, 14.356], [-1.473, 1.099, 15.486], [-5.416, 3.209, 15.544], [0.39, 5.21, 15.411], [-3.54, 7.247, 15.519], [-1.113, 8.53, 15.486], [2.823, 6.463, 15.542], [-3.16, 4.564, 15.468], [0.763, 2.5, 15.503], [-3.389, 2.16, 16.717], [-7.416, 4.122, 16.766], [-1.464, 6.186, 16.7], [-5.479, 8.148, 16.747], [0.841, 7.485, 16.706], [-3.123, 9.523, 16.805], [-1.174, 3.52, 16.72], [-5.155, 5.535, 16.723], [-1.061, 8.484, 17.98], [2.915, 6.471, 18.015], [-3.097, 4.514, 17.972], [0.898, 2.481, 17.982], [-1.381, 1.117, 17.966], [-5.363, 3.139, 18.01], [0.578, 5.138, 17.957], [-3.405, 7.156, 18.009], [0.847, 7.506, 19.197], [-3.15, 9.524, 19.25], [-1.172, 3.548, 19.199], [-5.176, 5.538, 19.209], [-3.428, 2.168, 19.243], [-7.42, 4.156, 19.258], [-1.447, 6.163, 19.25], [-5.45, 8.176, 19.261], [-1.496, 1.216, 20.395], [-5.493, 3.183, 20.495], [0.491, 5.229, 20.491], [-3.528, 7.214, 20.498], [-1.182, 8.532, 20.476], [2.832, 6.542, 20.5], [-3.23, 4.559, 20.493], [0.783, 2.587, 20.467], [-3.454, 2.157, 21.727], [-7.385, 4.173, 21.711], [-1.466, 6.165, 21.732], [-5.448, 8.21, 21.752], [0.871, 7.523, 21.708], [-3.108, 9.485, 21.758], [-1.204, 3.588, 21.724], [-5.205, 5.545, 21.711]]}}], "notes_on_the_results": {"notes": ["in cell 1 the two interfaces together are rich in the semiconductor's anions, as the search could choose among a face's endings and add atoms; a real contact with fewer to draw on could have another barrier", "in its cell the two crystals have mixed, so the interface isn't abrupt: the barrier there is that of the mixed layer found, and not of the contact's own crystal and face, and the interface energy includes the heat of that reaction, as far as this thin cell and short search let it go", "the search could add or remove atoms at the chemical potentials given, as if from a reservoir, and the interface energy includes what that gained; had the two crystals been their only source, with pure elements left over or the alloy's proportions shifted, the same cells would give 0.59 J/m², or less if those elements reacted in turn", "along (001) this ordered alloy is a stack of pure planes, and the search tried only three of each face's four endings, so which parent compound's layer meets the contact, and a surplus of up to a plane, may come from that limit or from only a slight preference"]}, "run_times": ["structure search with the learned potential PET-MAD (180 atoms): 1,187 s on 16 vCPUs (AMD EPYC).", "r²SCAN relaxation in our DFT code (180 atoms): 723 s on 16 vCPUs (Intel Xeon).", "r²SCAN single point in our DFT code (180 atoms): 1,185 s on 60 vCPUs (Intel Xeon)."]}